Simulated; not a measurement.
{"formula": "CsNaV2O6", "space_group": "C2/c", "property": "band gap", "method": {"name": "HSE06, without phonons or spin–orbit coupling, but for the values that name the coupling", "program": "dft"}, "notes": ["HSE06's band edges were sought on its k-mesh, at points where the ground state's bands lie at or near their edges, and where its own levels pointed to a narrower gap. So a place that symmetry doesn't fix is usually taken from those bands, and is only rough.", "Coordinates of k are in the reciprocal axes of the conventional cell."], "values": {"band_gap_eV": 4.52, "gap_type": "indirect, but nearly direct", "valence_top_at": "near k = (0.01, 1, −0.27)", "conduction_bottom_at": "zone-boundary point k = (0, 1, 0)", "least_direct_gap_eV": 4.54, "least_direct_gap_at": "zone-boundary point k = (0, 1, 0)", "band_gap_with_spin_orbit_eV": 4.52}, "structure": {"cell": {"a": 10.476, "b": 12.505, "c": 5.852, "beta": 103.45}, "sites": [["Cs", "4e", 0, 0.1115, 0.25], ["Na", "4e", 0, 0.7489, 0.25], ["V", "8f", 0.1946, 0.4247, 0.1747], ["O", "8f", 0.1072, 0.3166, 0.0979], ["O", "8f", 0.148, 0.1075, 0.7684], ["O", "8f", 0.1619, 0.4808, 0.4388]], "relaxed_in": "r²SCAN", "starting_structure": "a calculated one from the Alexandria database"}, "ground_state": {"method": "r²SCAN", "program": "dft", "energy_above_hull_meV_per_atom": 56, "band_gap_eV": 3.33, "magnetic_order": "none"}, "notes_on_the_results": {"notes": ["At their nearest, the two edges' k-points lie 0.30 Å⁻¹ apart.", "Spin–orbit coupling doesn't change the gap in r²SCAN on this structure, and so is taken not to change HSE06's."], "on_the_method": {"known_error": "In our tests on 35 oxides of early transition metals to which it gave over 4 eV, HSE06's gap was always wider than the measured one, mostly an edge of absorption, by 1.0 eV on average."}}, "run_times": {"this_property": ["HSE06 single point with band energies (20 atoms, 16 k-points, bands at 1 k-point): 21 s on 16 vCPUs (Intel Xeon).", "r²SCAN+SOC single point with band energies (20 atoms, 30 k-points, with a search for the band edges over many further k-points): 46 s on 16 vCPUs (Intel Xeon).", "Together these used 18 vCPU-minutes.", "Of these, the runs added for a study of the band edges with spin–orbit coupling (methods run: r²SCAN+SOC) used 12 vCPU-minutes.", "A calculation may also rest on runs that weren't added for it."]}}